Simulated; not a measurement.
{"formula": "C10H16O4S2", "space_group": "P-1", "property": "band gap under pressure", "method": {"name": "r²SCAN+rVV10, from cells of slightly less and more volume with the shape and atoms relaxed, at 0 K", "program": "dft", "known_error": "In our tests of r²SCAN on nine mostly stiff crystals without moments, the gap's dE/d ln V was on average 1.0 eV from the measured one and its dE/dP 7 meV per GPa, though a soft crystal's error per GPa can be many times that."}, "notes": ["Its molecules, chains or layers are only weakly bound to one another, so the modulus, and any slope per GPa, is rough.", "The remaining notes are on the crystal's structure and ground state.", "In a crystal of molecules, the gap in r²SCAN+rVV10 was typically 35 to 45% narrower than by G₀W₀ in our tests."], "caution": "Some of these results are doubtful; see the notes after them.", "values": {"gap_slope_with_pressure_meV_per_GPa": -85.6, "gap_slope_with_log_volume_eV": 1.3, "least_direct_gap_slope_with_log_volume_eV": 0.55, "hydrostatic_bulk_modulus_GPa": 15.2}, "structure": {"cell": {"a": 5.231, "b": 6.671, "c": 8.869, "alpha": 72.28, "beta": 74.31, "gamma": 84.94}, "sites": [["C", "2i", 0.1317, 0.4504, 0.2368], ["C", "2i", 0.168, 0.5482, 0.6954], ["C", "2i", 0.1623, 0.8939, 0.1501], ["C", "2i", 0.2687, 0.7517, 0.5666], ["C", "2i", 0.2992, 0.8829, 0.2807], ["H", "2i", 0.0529, 0.1008, 0.8047], ["H", "2i", 0.1942, 0.3186, 0.1858], ["H", "2i", 0.2324, 0.4332, 0.3331], ["H", "2i", 0.2098, 0.8885, 0.6116], ["H", "2i", 0.2284, 0.4173, 0.6431], ["H", "2i", 0.2308, 0.0333, 0.0472], ["H", "2i", 0.2646, 0.525, 0.7946], ["H", "2i", 0.4844, 0.7529, 0.5221], ["O", "2i", 0.1545, 0.7769, 0.4293], ["O", "2i", 0.4844, 0.043, 0.7439], ["S", "2i", 0.2636, 0.6752, 0.0643]], "relaxed_in": "r²SCAN+rVV10", "starting_structure": "a measured one from the Crystallography Open Database"}, "ground_state": {"method": "r²SCAN+rVV10", "program": "dft", "energy_above_hull_meV_per_atom": 146, "band_gap_eV": 3.71, "magnetic_order": "none"}, "notes_on_the_results": {"notes": ["With 2% less and more volume (steps of 0.02 in ln V), and the shape and atoms relaxed, the pressure changes by +0.33 and −0.28 GPa, which is a bulk modulus of 15.2 GPa. Each 1% of volume changes a by 0.32%, b by 0.49% and c by 0.24%, and the angles too.", "The r²SCAN+rVV10 gap changes by −26 meV when squeezed and by +26 meV when stretched, so dE/d ln V is 1.30 eV and dE/dP is −85.6 meV per GPa.", "The least direct gap changes by −11 meV when squeezed and by +11 meV when stretched, so its dE/d ln V is 0.55 eV and its dE/dP is −36.0 meV per GPa.", "A slope of under 1 eV in the volume is within the method's error, so even its sign is unsure.", "The remaining notes are on the crystal's structure and ground state.", "Its volume ends 6% smaller than in the measured structure from which it began. The calculation leaves out thermal and zero-point expansion."]}, "run_times": {"this_property": ["r²SCAN+rVV10 relaxation in a fixed cell, 11 runs (32 atoms, 160 k-points): from 22 s (1 step) to 94 s (9 steps) on 16 vCPUs (Intel Xeon), summing to 9.4 min.", "r²SCAN+rVV10 single point with band energies, 3 runs (32 atoms, 36 k-points, bands at 84 k-points): 11 to 15 s each on 16 vCPUs (Intel Xeon), summing to 38 s.", "Together these used 2.7 vCPU-hours."]}}